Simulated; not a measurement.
{"formula": "SrBi2O(BO3)2", "space_group": "P6_3/m", "property": "dielectric response", "method": {"name": "r²SCAN perturbation theory for the field, and r²SCAN+rVV10 finite displacements for the vibrations, at 0 K", "program": "dft", "known_error": "In our tests of r²SCAN on salts of Pb or Bi, without spin–orbit coupling, the static permittivity was typically 17% from the measured one and up to 68% (12 crystals), and no electronic permittivity under 10 was compared with a measurement."}, "notes": ["The indices and the reflectance, at normal incidence, hold well below the gap and above the vibrations, and the polarisability is by Clausius and Mossotti's relation. A single permittivity is a mean over directions, and the single index and the reflectance follow from the mean electronic permittivity. The principal indices are listed lowest first, and the birefringence is their spread.", "Tensors have x along a and y in the plane of a and b, and a Born tensor is that of the atom at its site's listed position, with a row for each direction of the field. An element's sites are numbered in the structure's order.", "The listed frequencies are harmonic, at Γ and transverse, with each degenerate set given once. Stability away from Γ wasn't calculated.", "The remaining notes are on the crystal's structure and ground state.", "Without spin–orbit coupling, a wide gap in r²SCAN+rVV10 of an oxide of Bi is typically within about 10% of the measured edge of absorption.", "With spin–orbit coupling a gap in r²SCAN+rVV10 is usually too narrow, so it needn't be nearer the real one than the gap without."], "caution": "The crystal's structure or ground state is in some doubt; see the notes after the results.", "values": {"static_permittivity": 23.8, "electronic_permittivity": 4.59, "ionic_permittivity": 19.2, "refractive_index": 2.14, "principal_refractive_indices": [2.065, 2.182, 2.182], "birefringence": 0.117, "reflectance_below_the_gap": 0.132, "electronic_polarisability_Å3_per_formula_unit": 19.9, "static_permittivity_tensor": [[26.9, 0, 0], [0, 26.9, 0], [0, 0, 17.6]], "electronic_permittivity_tensor": [[4.76, 0, 0], [0, 4.76, 0], [0, 0, 4.26]], "born_charges_e": [{"site": "Sr", "mean": 2.6, "tensor": [[2.55, 0.03, 0], [0.07, 2.38, 0], [0, 0, 2.88]]}, {"site": "Bi", "mean": 4.59, "tensor": [[4.8, -0.08, 0.12], [-0.07, 4.52, -0.3], [-0.37, -0.31, 4.44]]}, {"site": "B1", "mean": 2.03, "tensor": [[2.78, -0.7, 0], [0.7, 2.78, 0], [0, 0, 0.54]]}, {"site": "B2", "mean": 1.99, "tensor": [[2.91, 0.15, 0], [-0.15, 2.91, 0], [0, 0, 0.15]]}, {"site": "B3", "mean": 1.94, "tensor": [[2.49, 0.77, 0], [-0.77, 2.49, 0], [0, 0, 0.83]]}, {"site": "O1", "mean": -2.46, "tensor": [[-1.38, -0.03, 0], [-0.08, -1.47, 0], [0, 0, -4.52]]}, {"site": "O2", "mean": -2.21, "tensor": [[-3.23, 0.16, 0.24], [-0.1, -2.2, 0.04], [0.02, 0, -1.2]]}, {"site": "O3", "mean": -2.38, "tensor": [[-2.71, -0.24, -0.03], [-0.15, -2.66, -0.23], [-0.02, -0.29, -1.76]]}, {"site": "O4", "mean": -2.06, "tensor": [[-2.22, 0.26, 0], [0.6, -2.78, 0.33], [0.06, 0.14, -1.18]]}], "infrared_active_frequencies_cm-1": [73, 74, 99, 101, 115, 117, 127, 157, 158, 175, 199, 211, 230, 255, 259, 287, 293, 298, 319, 345, 358, 542, 564, 619, 645, 668, 684, 756, 903, 930, 960, 1210, 1294, 1356], "permittivity_that_each_adds": [0.01, 1.17, 0.34, 1.06, 5.9, 0.0, 2.53, 0.02, 4.03, 0.06, 0.62, 0.23, 0.87, 0.65, 0.42, 0.12, 0.0, 0.05, 0.0, 0.0, 0.12, 0.41, 0.04, 0.09, 0.03, 0.05, 0.02, 0.0, 0.0, 0.0, 0.0, 0.11, 0.23, 0.02], "other_optical_frequencies_cm-1": [48, 52, 52, 53, 58, 61, 66, 70, 71, 72, 77, 80, 80, 82, 93, 101, 101, 104, 105, 114, 116, 134, 137, 138, 145, 150, 150, 153, 153, 154, 160, 160, 167, 172, 177, 177, 190, 192, 195, 198, 201, 203, 210, 234, 242, 243, 253, 256, 259, 262, 262, 277, 279, 280, 283, 290, 295, 301, 311, 315, 316, 316, 328, 331, 338, 349, 357, 363, 371, 520, 524, 555, 556, 571, 613, 613, 615, 617, 638, 638, 645, 677, 708, 709, 719, 728, 743, 760, 765, 765, 901, 902, 904, 933, 934, 938, 960, 964, 965, 1204, 1210, 1220, 1274, 1283, 1284, 1323, 1329, 1347], "highest_polar_longitudinal_frequency_cm-1": 1376}, "structure": {"cell": {"a": 9.117, "c": 12.777}, "sites": [["Sr", "6h", 0.0471, 0.3721, 0.25], ["Bi", "12i", 0.0306, 0.3438, 0.5877], ["B", "4e", 0, 0, 0.1162], ["B", "4f", "1/3", "2/3", 0.0801], ["B", "4f", "1/3", "2/3", 0.6337], ["O", "6h", 0.038, 0.6627, 0.25], ["O", "12i", 0.0295, 0.8663, 0.6153], ["O", "12i", 0.175, 0.5225, 0.0808], ["O", "12i", 0.2023, 0.699, 0.6313]], "relaxed_in": "r²SCAN+rVV10", "starting_structure": "a calculated one from the Materials Project"}, "ground_state": {"method": "r²SCAN+rVV10", "program": "dft", "energy_above_hull_meV_per_atom": 0, "magnetic_order": "none"}, "notes_on_the_results": {"notes": ["Of the 19.2 that the ions add to the mean permittivity, 5.90 comes from the vibration at 115 cm⁻¹ (kinetic energy 35% Bi, 32% O and 28% Sr), 4.03 from that at 158 cm⁻¹ (48% Sr and 44% O) and 2.53 from that at 127 cm⁻¹ (51% O, 31% Bi and 10% B). The lowest vibration that adds 0.1 or more is at 74 cm⁻¹ (87% Bi), and adds 1.17. The polar vibrations' mean frequency, weighted by what each adds and taken over inverse squares, is 128 cm⁻¹.", "The lowest optical vibration's kinetic energy is 79% Bi and 11% Sr, and the highest one's 72% B and 27% O.", "The structure's symmetry forbids piezoelectricity.", "The remaining notes are on the crystal's structure and ground state.", "The ground state's band edges weren't searched for again with spin–orbit coupling, so its gap with that may be too wide."]}, "run_times": {"this_property": ["r²SCAN+rVV10 finite-difference Γ-point phonons with their ground state (72 atoms, 18 k-points): 9.8 min on 16 vCPUs (AMD EPYC).", "r²SCAN DFPT permittivity and Born charges with their ground state (72 atoms, 18 k-points, further k-points of its own for the field's response): 2.8 min on 16 vCPUs (Intel Xeon).", "Together these used 3.4 vCPU-hours."]}}